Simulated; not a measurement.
{"formula": "NiAu2", "space_group": "I4/mmm", "property": "band gap", "method": {"name": "HSE06, without phonons or spin–orbit coupling", "program": "dft", "known_error": "In our tests HSE06 closed several narrow gaps, of up to 0.3 eV, and an optical one of 0.75 eV. A zero can also be false where the real crystal has a lower symmetry."}, "caution": "The crystal's structure or ground state is in some doubt; see the notes after the results.", "structure": {"cell": {"a": 2.887, "c": 11.031}, "sites": [["Ni", "2a", 0, 0, 0], ["Au", "4e", 0, 0, 0.3466]], "relaxed_in": "r²SCAN", "starting_structure": "a calculated one from the Alexandria database"}, "values": {"band_gap_eV": 0.0}, "ground_state": {"method": "r²SCAN", "program": "dft", "energy_above_hull_meV_per_atom": 77, "band_gap_eV": 0.0, "band_gap_with_spin_orbit_eV": 0.0, "magnetic_order": "antiferromagnetic"}, "notes_on_the_results": {"notes": ["The remaining notes are on the crystal's structure and ground state.", "Only some starts reach its moments, and DFT often gives such a metal moments that the real one lacks, so this one's may not be real.", "In its magnetic order, a distortion strains the crystal by up to 0.6%, which is averaged out in the structure that is given."]}, "run_times": {"this_property": ["HSE06 single point with band energies (6 atoms, 200 k-points, bands at 7 k-points, spin-polarised): 50 s on 16 vCPUs (AMD EPYC).", "HSE06 single point (6 atoms, 200 k-points, spin-polarised): 30 s on 16 vCPUs (AMD EPYC).", "Together these used 21 vCPU-minutes."]}}